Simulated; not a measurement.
{"formula": "La2Pd3ZnP4", "space_group": "P-4m2", "property": "plasma frequency and Fermi velocity", "method": {"name": "r²SCAN", "program": "The DFT code and BoltzTraP2 26.3.1", "known_error": "In our tests on 28 metals, its plasma frequencies missed the measured ones by 13% in the median and were mostly too high, most of all in the magnets Fe and FeSn, at 1.7 and 2.6 times the measured."}, "notes": ["BoltzTraP2 interpolated the bands from 720 irreducible k-points. The sums over the Fermi surface are at 300 K, without spin–orbit coupling. The plasma frequency is Drude's, unscreened. All electrons are taken to have one mean free path λ, which isn't calculated. Correlations that make electrons heavier are left out."], "values": {"plasma_frequency_eV": 3.01, "rms_fermi_velocity_1e5_m_per_s": 4.13, "resistivity_times_mean_free_path_1e-16_ohm_m2": 24.3, "lowest_plasma_frequency_eV": 2.33, "highest_plasma_frequency_eV": 3.3, "resistivity_times_mean_free_path_along_best_axis_1e-16_ohm_m2": 21.1, "resistivity_times_mean_free_path_along_worst_axis_1e-16_ohm_m2": 34.9}, "structure": {"cell": {"a": 4.342, "c": 9.637}, "sites": [["La", "2g", 0, 0.5, 0.2589], ["Pd", "1a", 0, 0, 0], ["Pd", "2g", 0, 0.5, 0.6112], ["Zn", "1b", 0.5, 0.5, 0], ["P", "1c", 0.5, 0.5, 0.5], ["P", "1d", 0, 0, 0.5], ["P", "2g", 0, 0.5, 0.8653]], "relaxed_in": "r²SCAN", "starting_structure": "a calculated one from the Alexandria database"}, "ground_state": {"method": "r²SCAN", "program": "dft", "energy_above_hull_meV_per_atom": 85, "magnetic_order": "none"}, "notes_on_the_results": {"notes": ["The plasma frequency is 3.30 eV in the ab plane and 2.33 along c, with a root mean square of 3.01. On their own k-mesh, these sums have 0.37 states per eV and atom at the Fermi level.", "The resistivity times λ is 21.1 × 10⁻¹⁶ Ω m² in the ab plane and 34.9 along c, with a harmonic mean of 24.3."]}, "run_times": {"this_property": ["r²SCAN single point with band energies (10 atoms, 256 k-points, bands at 50 k-points): 29 s on 4 vCPUs (AMD EPYC).", "r²SCAN single point with band energies, 6 runs (10 atoms, 256 k-points): from 15 s (bands at 126 k-points) to 27 s (bands at 320 k-points) on 16 vCPUs (AMD EPYC), summing to 2.3 min.", "BoltzTraP2, band interpolation and Boltzmann transport, 4 runs (10 atoms, 6 bands): from 4 s (50 irreducible k-points) to 9 s (720 irreducible k-points) on 4 vCPUs (AMD EPYC), summing to 22 s.", "Together these used 40 vCPU-minutes."]}}